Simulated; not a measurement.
{"formula": "RaSrGdBiO6", "space_group": "C2/c", "property": "electric field gradients and quadrupole couplings", "method": {"name": "r²SCAN", "program": "dft", "known_error": "In our tests on 74 crystals, none a known magnet or with a U, 83 quadrupole couplings lay typically 10% from the measured ones, but small ones can be far off, and in four salts with nearly degenerate d orbitals Fe's Mössbauer splittings were mostly 1.6 to 3 times too large."}, "notes": ["The gradients are for atoms at rest. Vzz is the tensor's principal value of largest size. A coupling is the size of eQVzz/h, for the isotope's tabulated quadrupole moment Q (Stone, IAEA, INDC(NDS)-0833, 2021, and for Bi arXiv:2503.19488). A site's number counts its element's sites in the structure's order. The gradients are calculated with harder PAW data than usual, which can change the gradients at elements other than Bi by about a tenth.", "Spin–orbit coupling is left out, which can move the gradients at and beside Gd and Bi. In our tests it moved some heavy elements' by next to nothing, and Bi's in Bi₂Se₃ by over half.", "The gradient at Gd is less sure than the known error says: in our tests on three metals, Gd's was 0.4 to 1.6 times the measured one.", "The gradients are those of the magnetic state, whose order, uneven filling of the orbitals or slight distortion can give a site a gradient or an asymmetry that the structure's symmetry forbids. Where it makes a site's atoms differ, the largest is given. An NQR line leaves out the hyperfine field of that order, which would split it.", "The remaining notes are on the crystal's structure and ground state.", "Nearly all the compounds of Ra from which the hull is built are copies of like elements' compounds, so a missing competing phase is likelier than usual.", "The gap in r²SCAN is typically 20 to 30% too narrow, by our tests.", "r²SCAN can choose the wrong magnetic order, or give one to a crystal that really has none."], "caution": "The crystal's structure or ground state is in some doubt; see the notes after the results.", "values": {"sites": {"Ra": {"Vzz_1e21_V_per_m2": 5.58, "asymmetry": 0.45}, "Sr": {"Vzz_1e21_V_per_m2": -7.64, "asymmetry": 0.43, "isotope": "87Sr", "quadrupole_coupling_size_MHz": 56.4, "highest_NQR_line_MHz": 9.25}, "Gd": {"Vzz_1e21_V_per_m2": -5.08, "asymmetry": 0.42, "isotope": "155Gd", "quadrupole_coupling_size_MHz": 156, "highest_NQR_line_MHz": 80.3}, "Bi": {"Vzz_1e21_V_per_m2": -4.56, "asymmetry": 0.05, "isotope": "209Bi", "quadrupole_coupling_size_MHz": 46.5, "highest_NQR_line_MHz": 7.76}, "O1": {"Vzz_1e21_V_per_m2": 8.45, "asymmetry": 0.03, "isotope": "17O", "quadrupole_coupling_size_MHz": 5.23, "highest_NQR_line_MHz": 1.57}, "O2": {"Vzz_1e21_V_per_m2": 8.33, "asymmetry": 0.07, "isotope": "17O", "quadrupole_coupling_size_MHz": 5.16, "highest_NQR_line_MHz": 1.55}, "O3": {"Vzz_1e21_V_per_m2": 8.32, "asymmetry": 0.01, "isotope": "17O", "quadrupole_coupling_size_MHz": 5.15, "highest_NQR_line_MHz": 1.55}}}, "structure": {"cell": {"a": 8.595, "b": 8.636, "c": 8.617, "beta": 90.08}, "sites": [["Ra", "4e", 0, 0.5087, 0.25], ["Sr", "4e", 0, 0.0122, 0.25], ["Gd", "4c", 0.25, 0.25, 0], ["Bi", "4d", 0.25, 0.25, 0.5], ["O", "8f", 0.0104, 0.2136, 0.546], ["O", "8f", 0.2023, 0.2359, 0.2597], ["O", "8f", 0.2224, 0.4912, 0.4986]], "relaxed_in": "r²SCAN", "starting_structure": "a guess, made by putting other elements into another crystal's structure, with its cell estimated from like compounds, by learned potentials and a fit to DFT's volumes"}, "ground_state": {"method": "r²SCAN", "program": "dft", "energy_above_hull_meV_per_atom": 27, "magnetic_order": "antiferromagnetic", "kind_of_order_is_decided_in_this_method": false}, "notes_on_the_results": {"notes": ["Among the atoms of Bi, Vzz lies along 2 different directions.", "By Löwdin's projections, Bi's p orbital along the axis of Vzz holds 0.57 electrons, and the two across it 0.57 each on average. These counts move charge from anions to cations, so they compare only between sites with like neighbours, and to about 0.03 electron. In our tests an imbalance of under 0.2 electron followed the gradient poorly.", "The remaining notes are on the crystal's structure and ground state.", "The crystal's relaxation began in space group P-1 with 20 atoms in the primitive cell, and ended within 0.03 Å of the higher symmetry of space group C2/c.", "The magnetic order is undecided, since the lowest states are too close to rank with confidence.", "The gap depends on the order: in r²SCAN and on the same k-points, another state, with a net moment of 7.0 μB per formula unit, has a gap that is 0.12 eV narrower."]}, "run_times": {"this_property": ["r²SCAN single point with electric field gradients (20 atoms, 108 k-points, spin-polarised, 800 eV cutoff): 3.7 min on 16 vCPUs (Intel Xeon).", "r²SCAN single point (20 atoms, 108 k-points, spin-polarised): 82 s on 16 vCPUs (Intel Xeon).", "Together these used 82 vCPU-minutes."]}}